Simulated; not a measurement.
{"formula": "NiRhZn", "space_group": "P-3m1", "property": "magnetocrystalline anisotropy and orbital moments", "method": {"name": "r²SCAN with spin–orbit coupling, in the projected form, by second variation, summed by tetrahedra", "program": "dft", "known_error": "On 20 ferromagnetic metals in our tests, given their measured structures and orders, it had the measured easy direction for 16 and the anisotropy constant within a factor of two for 10, but another order can reverse its sign. r²SCAN has no unique form for spins that can tilt. On 60 random magnets with small cells, in the DFT code but with smearing, older PAW data and coarser k-meshes, the spin–orbit part in its multicollinear form, which we trust less, differed from the projected form's by a median of 21%, and had the other sign for 6. In the projected form, second variation came within 10% of self-consistent runs for 56 of the 58 of those that had both."}, "notes": ["The anisotropy is for 0 K, and includes the dipolar energy. We haven't tested the orbital moments against measurements.", "An element's sites are numbered as they come in the structure.", "The remaining notes are on the crystal's structure and ground state.", "r²SCAN can give a metal moments that are too large, or that the real one lacks, and can choose the wrong order."], "values": {"anisotropy_constant_MJ_per_m3": -0.3, "anisotropy_energy_meV_per_magnetic_atom": -0.07, "easy_plane_at_right_angles_to": "c", "direction_is_clear_of_the_k_point_error": true, "field_that_turns_it_out_of_the_plane_T": 2.3, "spin_magnetisation_T": 0.33, "orbital_moments_μB": {"spins along c": {"Ni1": 0.08, "Ni2": 0.034, "Rh": 0.014}, "spins along a": {"Ni1": 0.091, "Ni2": 0.021, "Rh": 0.026}}}, "structure": {"cell": {"a": 4.141, "c": 5.057}, "sites": [["Ni", "1a", 0, 0, 0], ["Ni", "1b", 0, 0, 0.5], ["Rh", "2d", "1/3", "2/3", 0.1643], ["Zn", "2d", "1/3", "2/3", 0.6614]], "relaxed_in": "r²SCAN", "starting_structure": "a calculated one from the Alexandria database"}, "ground_state": {"method": "r²SCAN", "program": "dft", "energy_above_hull_meV_per_atom": 72, "magnetic_order": "ferromagnetic"}, "notes_on_the_results": {"notes": ["Spin–orbit coupling is added to the collinear state by second variation. In r²SCAN the spin moments within atomic spheres are Ni1 1.04, Ni2 0.55, Rh 0.42 μB. The magnetic atoms are taken to be those of Ni1 and Ni2.", "The spins lie in the plane at right angles to c. Along c they cost 0.070 meV per magnetic atom more, so K = −0.298 MJ/m³, to within about 0.074 from the k-points and how they are summed.", "In meV per magnetic atom, the energy along a less that along c is made of −0.047 from spin–orbit coupling in second variation with smearing, −0.023 from removing the smearing and +0.000 from the dipolar fields between the atoms (without a sample's shape). Half the change in each element's spin–orbit energy is Ni +0.048, Rh −0.111, Zn +0.003. That splits what two elements cause together equally between them, and would add up to the first part if second order were exact.", "Orbital moments are means over a site's atoms, projected on orthogonalised (Löwdin) atomic orbitals, in second variation, and positive where parallel to the atom's spin.", "As a magnet it has no easy axis, and so no magnetic hardness.", "The dipolar part is summed over the spin density of the run without spin–orbit coupling. It leaves out each atom's field on itself, taking an atom to be all the points that lie nearest to it.", "In its projected form, r²SCAN sees the spin density only along the direction that is being tested, so a tilt of the spins away from that direction has no exchange field.", "The finest k-mesh has 3,888 points. The directions' energies are summed on it by tetrahedra, which have no smearing but converge more slowly with the k-mesh. The density, the spin and orbital moments and the elements' shares have a Gaussian smearing of 0.1 eV. The PAW data and the cutoff, of 528 eV, are the defaults of the DFT code."]}, "run_times": {"this_property": ["r²SCAN single point (6 atoms, 486 k-points, spin-polarised): 31 s on 4 vCPUs (Intel Xeon).", "NumPy and SciPy, dipolar sum over the spin density: 5 s on 4 vCPUs (Intel Xeon).", "r²SCAN single point with force-theorem magnetic anisotropy, continued from the converged state (6 atoms, 486 k-points, 3,888-point k-mesh for the non-self-consistent bands, spin-polarised): 3.1 min on 4 vCPUs (Intel Xeon).", "Together these used 15 vCPU-minutes."]}}